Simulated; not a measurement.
{"formula": "Mg2InSbN4", "space_group": "Pmn2_1", "property": "point defect", "of": {"defect": "In vacancy"}, "method": {"name": "HSE06 supercell at one k-point, with the atoms held where r²SCAN left them after a search in PBEsol, and corrected for its size", "program": "VASP 6.6.1, with our DFT code for the band gap and the permittivities, and pydefect 0.10.1 for the correction", "known_error": "This sort of defect wasn't checked systematically, but donors' levels deeper than 0.1 eV were 0.3 eV from measured ones on average, and anion vacancies' 0.5 eV."}, "notes": ["Charges from +3 to −3 were calculated, in a supercell of 64 atoms whose images lie 10.6 Å apart. There, at one mean-value k-point, away from Γ, VASP relaxed 49 defect structures with PBEsol, and then, with r²SCAN, the best at each charge that the defect held. A relaxation stops, often at its first step in the second functional, once it is predicted to gain under 4 meV more in the first or 8 meV in the second, and that gain is counted. One that runs out of steps may have up to 50 meV left. The size correction (after Kumagai and Oba) uses a static permittivity of 8.4 to 10.4 by axis.", "Only the nearest neighbours are listed, so longer bonds may be left out.", "The remaining notes are on the crystal's structure and ground state.", "The gap in r²SCAN is typically 20 to 30% too narrow, by our tests."], "caution": "Some of these results are doubtful; see the notes after them.", "structure": {"cell": {"a": 6.831, "b": 5.943, "c": 5.486}, "sites": [["Mg", "4b", 0.2492, 0.167, 0], ["In", "2a", 0, 0.3351, 0.4989], ["Sb", "2a", 0, 0.6701, 0.9952], ["N", "2a", 0, 0.349, 0.1022], ["N", "2a", 0, 0.6779, 0.632], ["N", "4b", 0.2355, 0.8337, 0.1177]], "relaxed_in": "r²SCAN", "starting_structure": "a calculated one from the Alexandria database"}, "values": {"host_band_gap_eV": 2.24, "stable_charges": null, "transition_levels": [{"charges": "+3/+2", "above_valence_band_eV": null, "below_conduction_band_eV": null}, {"charges": "+2/+1", "above_valence_band_eV": 0.63, "below_conduction_band_eV": 1.61}, {"charges": "+1/-1", "above_valence_band_eV": null, "below_conduction_band_eV": null}]}, "ground_state": {"method": "r²SCAN", "program": "our DFT code", "energy_above_hull_meV_per_atom": 7, "magnetic_order": "none"}, "notes_on_the_results": {"notes": ["VASP then ran HSE06 on five of the defect's structures and on the perfect cell, with the atoms held. Those are the states that were stable in r²SCAN or might become so, and the hybrid hasn't tested any other charge. The valence-band top is the perfect cell's highest level, moved by r²SCAN's step from its k-point to the true top, and the gap of 2.2 eV is HSE06's by our DFT code. These values leave out spin–orbit coupling, which hardly changes the ground state's gap.", "The study in r²SCAN has these doubts. At a charge of 0 the search missed a lower structure, that of the next charge, so its energy and levels aren't settled. That charge may be the lowest in mid-gap, so the energy there isn't settled. The hybrid ran only on its structures, so a level beside a charge of 0 isn't settled here either.", "A hybrid can put a charge's structures and spins in another order than r²SCAN does, and tends to favour bonds between anions. So any other one that r²SCAN had relaxed was to be repeated too, if by r²SCAN's differences of energy it would come within 0.2 eV of being stable in HSE06, within 0.5 eV at a charge that HSE06 hadn't yet run, or within 0.8 eV where it has more such bonds than r²SCAN's choice. That added one run, at a charge of −1, but that changes none of the stable states.", "As the Fermi level rises through the gap, the defect's charge seems to go from +3 to +2, then +1, then −1. (+2/+1) lies 0.63 eV above the valence-band top and 1.61 eV below the conduction-band bottom. (+1/−1) isn't settled, and came out 1.71 eV above the valence-band top and 0.54 eV below the conduction-band bottom. It takes more than one electron at once (negative U), and there the charge 0 lies 0.51 eV higher by a hydrogen-like estimate.", "At a charge of −1, one N atom nearby moves 1.8 Å, into the empty site, and then has 1 N at 1.13 Å, while one other N atom moves 1.4 Å. At a charge of +1, one N atom nearby moves 2.5 Å, into the empty site, and then has 2 N at 1.30 to 1.39 Å, while one other N atom moves 2.3 Å towards the site, and 4 atoms have between them formed 3 N–N bonds of 1.30 to 1.40 Å. At a charge of +2, with one unpaired electron and 67% of the atoms' spin on two N and one Sb, one N atom nearby moves 2.5 Å, into the empty site, and then has 2 N at 1.31 to 1.39 Å, while one other N atom moves 2.1 Å towards the site, and 4 atoms have between them formed 3 N–N bonds of 1.31 to 1.39 Å. At a charge of +3, one N atom nearby moves 2.7 Å, into the empty site, and then has 2 N at 1.34 to 1.37 Å, while one other N atom moves 1.8 Å towards the site, and 4 atoms have between them formed 3 N–N bonds of 1.34 to 1.37 Å.", "At a charge of +1, HSE06 leaves a force of 2.3 eV/Å, net of any in the perfect cell, on an atom, so that state might gain up to some tenths of an eV by relaxing.", "At a charge of −1 or above, the vacancy's holes can bond the anions around it in many ways. So further starting structures brought those anions together, or moved one towards the empty site. The most promising new structures, if any, were also relaxed in r²SCAN, and count where it finds them clearly lower. A still lower one isn't ruled out. That near the valence-band top, and at so high a charge, (+3/+2) may not lie in the gap at all, given the error of the correction for the cell's size.", "Separate calculations, on this crystal or similar ones, suggest that, at a charge of +3, the vacancy may have a lower structure than this search found. So the values that this is estimated to change most aren't given, and others may be off by some tenths of an eV. The other values and notes are for the structures that were found, which may persist behind a barrier that wasn't calculated."]}, "run_times": {"this_property": ["Our DFT code, r²SCAN single point (16 atoms, 48 k-points): 11 s on 4 vCPUs (AMD EPYC).", "Our DFT code, HSE06 single point (16 atoms, 54 k-points): 61 s on 16 vCPUs (AMD EPYC).", "Our DFT code, r²SCAN single point with band energies (16 atoms, 108 k-points, bands at 4 k-points): 18 s on 4 vCPUs (AMD EPYC).", "Our DFT code, r²SCAN DFPT Γ-point phonons, permittivity and Born charges with their ground state (16 atoms, 72 k-points, 336-point k-mesh for the density and further k-points of its own for the field's response): 2.9 min on 16 vCPUs (AMD EPYC).", "pydefect, finite-size charge corrections, 60 runs: 2 to 4 s each on 4 vCPUs, summing to 2.5 min.", "Its runs, timed or not, include those on the perfect crystal, and the semilocal search for the defect's structures."]}}